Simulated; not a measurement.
{"formula": "Y3ScCSb2", "space_group": "Immm", "property": "relaxed structure and formation energy", "method": {"name": "r²SCAN", "program": "dft", "known_error": "On compounds other than oxides and halides in our tests, it missed measured formation enthalpies by 0.06 eV per atom and volumes by 1.6% on average. Its competing phases and elements may have used any of our builds. Put on one zero, their energies agreed within 0.13 meV per atom in nine of ten, but about one magnetic run in fifty ended in another state."}, "notes": ["A learned potential took the relaxation's first steps, and DFT finished it. No distortion of lower symmetry was looked for, except any that an order of spins or orbitals brings, so the crystal may be unstable against one.", "The values with spin–orbit coupling rest on a further run, with no atom moved and the spins started along c. All the others leave it out.", "The hull is built from a list of measured and predicted phases of these elements, in the same method. Most of those were relaxed by a learned potential and then loosely by DFT, which in a few left the potential's cell as it was.", "In our tests the cohesive energies of 22 transition metals missed by 0.4 eV per atom on average, and a compound carries its elements' errors in proportion.", "The states at the Fermi level are averaged over about 0.1 eV.", "A label such as Y1 counts that element's sites, in the structure's order.", "Our list of phases has no other structure of this formula, so none was compared."], "caution": "Some of these results are doubtful; see the notes after them.", "values": {"formation_energy_eV_per_atom": -1.025, "energy_above_hull_meV_per_atom": 24, "cohesive_energy_eV_per_atom": 5.18, "band_gap_eV": 0.0, "states_at_fermi_level_per_eV_per_atom": 0.57, "unenhanced_sommerfeld_coefficient_mJ_per_K2_per_mol_of_atoms": 1.34, "density_g_per_cm3": 5.57, "volume_Å3_per_atom": 24.16, "magnetic_order": "ferromagnetic", "kind_of_order_is_decided_in_this_method": true, "net_moment_μB_per_formula_unit": 1.37, "formation_energy_with_spin_orbit_eV_per_atom": -1.024, "band_gap_with_spin_orbit_eV": 0.0, "states_at_fermi_level_with_spin_orbit_per_eV_per_atom": 0.57, "dimensions_of_bonding": 3, "is_polar": false, "nearest_neighbours_Å": {"Sc–C": 2.25, "Y–C": 2.37, "Y–Sb": 3.15}, "neighbours": {"Y1": "2 C at 2.37 Å (180° apart), 4 Sb at 3.18 Å, 4 Sc at 3.27 Å and 4 Y at 3.47 Å", "Y2": "1 C at 2.54 Å, 5 Sb (1 at 3.15 and 4 at 3.28 Å), 2 Sc at 3.39 Å and 2 Y at 3.47 Å", "Sc": "2 C at 2.25 Å (180° apart), 4 Sb at 3.26 Å and 8 Y (4 at 3.27 and 4 at 3.39 Å)", "C": "2 Sc at 2.25 Å and 4 Y (2 at 2.37 and 2 at 2.54 Å) [CSc₂Y₄ octahedron]", "Sb": "7 Y (1 at 3.15, 2 at 3.18 and 4 at 3.28 Å) and 2 Sc at 3.26 Å"}, "lowest_mixture_of_other_formulas": [{"formula": "Y2Sc2CSb2", "space_group": "I4/mmm", "share_of_atoms": 0.5, "formation_energy_eV_per_atom": -1.102, "structure_is_from": "Alexandria"}, {"formula": "Y3CSb", "space_group": "Cmcm", "share_of_atoms": 0.357, "formation_energy_eV_per_atom": -0.834, "structure_is_from": "OQMD"}, {"formula": "YSb", "space_group": "Fm-3m", "share_of_atoms": 0.143, "formation_energy_eV_per_atom": -1.399, "structure_is_from": "the Materials Project"}], "energy_above_that_mixture_meV_per_atom": 24}, "structure": {"cell": {"a": 4.505, "b": 4.737, "c": 15.851}, "sites": [["Y", "2a", 0, 0, 0], ["Y", "4j", 0.5, 0, 0.3399], ["Sc", "2c", 0.5, 0.5, 0], ["C", "2d", 0.5, 0, 0.5], ["Sb", "4j", 0.5, 0, 0.1412]], "relaxed_in": "r²SCAN", "before_relaxation": {"source": "a calculated one from the Alexandria database", "space_group": "Immm", "cell": {"a": 4.516, "b": 4.754, "c": 15.858}, "sites": [["Y", "2a", 0, 0, 0], ["Y", "4j", 0.5, 0, 0.3403], ["Sc", "2c", 0.5, 0.5, 0], ["C", "2d", 0.5, 0, 0.5], ["Sb", "4j", 0.5, 0, 0.1414]]}}, "notes_on_the_results": {"notes": ["The formation energy is relative to hcp Y (ferromagnetic in r²SCAN, unlike the real metal; the moments lower that metal by about 40 meV per Y atom), hcp Sc (ferromagnetic in r²SCAN, unlike the real metal; the moments lower that metal by about 40 meV per Sc atom), graphite and rhombohedral Sb.", "DFT often gives a metal weak moments that the real one lacks, so this one's may not be real."]}, "run_times": {"relaxation_and_ground_state": ["The learned potential PET-MAD, first guess at the structure, which DFT may not use (7 atoms): 11 s on 4 vCPUs (AMD EPYC).", "r²SCAN single point, 5 runs (7 atoms): from 11 s (64 k-points, spin-polarised) to 27 s (432 k-points, spin-polarised, light settings) on 4 vCPUs (AMD EPYC), summing to 89 s.", "r²SCAN single point, 6 runs (spin-polarised): from 13 s (7 atoms, 576 k-points) to 1.8 min (28 atoms, 108 k-points, light settings) on 16 vCPUs, summing to 4.5 min.", "r²SCAN relaxation, 2 runs (7 atoms, 240 k-points): 9 s (4 steps) and 13 s (spin-polarised, 5 steps) on 16 vCPUs (AMD EPYC).", "r²SCAN single point with band energies (7 atoms, 576 k-points, bands at 215 k-points, spin-polarised): 17 s on 16 vCPUs (AMD EPYC).", "r²SCAN single point with density of states (7 atoms, 144 k-points, 1,152-point k-mesh for the density of states, spin-polarised): 12 s on 16 vCPUs (AMD EPYC).", "r²SCAN+SOC single point with density of states (7 atoms, 144 k-points, 1,152-point k-mesh for the density of states): 32 s on 16 vCPUs (AMD EPYC).", "Together these used 1.7 vCPU-hours."]}}